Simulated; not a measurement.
{"formula": "Hg4ZnTe5", "space_group": "R3m", "property": "vacancy", "of": {"defect": "Zn vacancy", "charge": 0}, "method": {"name": "r²SCAN+rVV10 supercell, relaxed in a fixed cell", "program": "dft", "known_error": "In 25 pure metals the vacancy's energy was 0.3 eV from the measured one on average and up to 1.1 eV off; no alloy or metallic compound was checked, and of magnetic compounds only two oxides, whose O vacancies were 0.3 and 0.9 eV too high."}, "notes": ["It is in a supercell of 70 atoms that repeats every 12.0 Å.", "Its cell was run without spin, so no moment was looked for. The defect shifts the Fermi level of so small a cell, so the energy can lie 0.5 eV above a lone defect's.", "In the compound the chemical potential of Zn is at most its element's, and wherever it is lower, the vacancy costs less by as much.", "The values leave out spin–orbit coupling."], "caution": "The crystal's structure or ground state is in some doubt; see the notes after the results.", "values": {"formation_energy_with_its_atom_put_in_its_element_eV": 1.87, "the_same_with_no_atom_moved_eV": 2.29, "element_as": "hcp Zn (space group P6_3/mmc)", "change_of_net_moment_muB": null}, "structure": {"cell": {"a": 4.548, "c": 55.91}, "sites": [["Hg", "3a", 0, 0, 0], ["Hg", "3a", 0, 0, 0.1967], ["Hg", "3a", 0, 0, 0.4015], ["Hg", "3a", 0, 0, 0.5984], ["Zn", "3a", 0, 0, 0.7998], ["Te", "3a", 0, 0, 0.1462], ["Te", "3a", 0, 0, 0.3513], ["Te", "3a", 0, 0, 0.5482], ["Te", "3a", 0, 0, 0.7527], ["Te", "3a", 0, 0, 0.9497]], "relaxed_in": "r²SCAN+rVV10", "starting_structure": "a calculated one from the Materials Project"}, "ground_state": {"method": "r²SCAN+rVV10", "program": "dft", "energy_above_hull_meV_per_atom": 14, "magnetic_order": "none"}, "notes_on_the_results": {"notes": ["Relaxing moves the nearest atoms: 4 Te by between 0.40 Å inwards and 0.01 Å outwards.", "A learned potential (PET-OMat) gave DFT its first guess, and found no other low minimum by pushing the atoms around this vacancy. From the undistorted crystal, DFT reached the same energy.", "The remaining notes are on the crystal's structure and ground state.", "The ground state's bands, in r²SCAN+rVV10, touch or overlap only slightly, and that functional can close a real gap."]}, "run_times": {"this_property": ["The learned potential PET-OMat, relaxations of a supercell with a vacancy (69 atoms, 1 defect position): 37 s on 16 vCPUs (AMD EPYC).", "r²SCAN+rVV10 relaxation in a fixed cell, 3 runs (12 k-points): from 3.1 min (69 atoms, 6 steps) to 3.4 min (69 atoms, 5 steps) on 16 vCPUs (AMD EPYC), summing to 9.9 min.", "r²SCAN+rVV10 single point, 3 runs: from 57 s (10 atoms, 525 k-points) to 7.0 min (69 atoms, 75 k-points) on 16 vCPUs (AMD EPYC), summing to 9.4 min.", "r²SCAN+rVV10 single point (10 atoms, 84 k-points): 41 s on 4 vCPUs (AMD EPYC).", "Together these used 5.4 vCPU-hours.", "Its runs, timed or not, include those on the perfect crystal, but not any shared ones behind its element's energy."]}}